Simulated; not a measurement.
{"series": "Ions by the loss of Cl from WClX2, in the gas", "what_changes": "the ligand X", "about": "These values are gathered from the members' own records, and the series may have further members that aren't given here. A pair of members is compared in the methods that have both. The methods disagree on it if two put it in opposite orders, each by more than any stated margin, and it's otherwise too close to tell if one is within that margin. Signs are counted likewise. A percentage is null where the mean size is within the margin. Agreement between methods doesn't show that they're right.", "quantities": [{"quantity": "the threshold at 0 K of dissociative attachment, with the electron on what is lost, in eV", "methods_and_checks": ["A threshold is the least energy that an electron has to bring for the parts at rest, with no barrier or resonance calculated, and a negative one means that the step gives out energy. Single points in PySCF, in a triple-zeta basis with diffuse functions (quadruple zeta for CCSD(T)), on ωB97X-D3(BJ) structures, with a shared spin–orbit shift and, unless the value is vertical, zero-point energy. A member may never have been made. Each ion has the lowest form that any start reached. Other isomers weren't searched for, and may lie lower. Thresholds of attachment aren't checked against measurements."], "members": [{"member": "e⁻ + WH2Cl → WH2 + Cl⁻ (X = H)", "ωB97M-V": 0.93, "PBE0-D3(BJ)": 0.9, "r²SCAN-D4": 0.94, "B2GP-PLYP-D3(BJ)": 1.02, "CCSD(T)": 0.89}, {"member": "e⁻ + WF2Cl → WF2 + Cl⁻ (X = F)", "note": "The methods disagree on the spin of WF2: the singlet is lower in r²SCAN-D4, by up to 0.13 eV. The relaxed WF2 is taken as the triplet in every method. The methods disagree on the spin of WF2: the quintet is lower in r²SCAN-D4, by up to 0.09 eV. The relaxed WF2 is taken as the triplet in every method.", "ωB97M-V": 0.23, "PBE0-D3(BJ)": 0.7, "r²SCAN-D4": 0.88, "B2GP-PLYP-D3(BJ)": 0.42, "CCSD(T)": 0.36}, {"member": "e⁻ + WClBr2 → WBr2 + Cl⁻ (X = Br)", "ωB97M-V": 0.85, "PBE0-D3(BJ)": 0.9, "r²SCAN-D4": 0.93, "B2GP-PLYP-D3(BJ)": 0.99, "CCSD(T)": 0.83}], "agreement": {"margin": 0.05, "all methods": {"on_each_member's_sign": {"agree": 3, "disagree": 0}, "on_each_pair's_order": {"agree": 1, "disagree": 0, "too_close_to_tell": 2}}, "PBE0-D3(BJ) against ωB97M-V": {"on_each_member's_sign": {"agree": 3, "disagree": 0}, "on_each_pair's_order": {"agree": 2, "disagree": 0, "too_close_to_tell": 1}, "mean_difference": 0.163, "mean_absolute_difference_as_percent_of_the_mean_size": 27.4, "mean_absolute_difference_in_changes_between_members_as_percent_of_their_mean_size": 71.4}, "r²SCAN-D4 against ωB97M-V": {"on_each_member's_sign": {"agree": 3, "disagree": 0}, "on_each_pair's_order": {"agree": 1, "disagree": 0, "too_close_to_tell": 2}, "mean_difference": 0.247, "mean_absolute_difference_as_percent_of_the_mean_size": 36.8, "mean_absolute_difference_in_changes_between_members_as_percent_of_their_mean_size": 91.4}, "B2GP-PLYP-D3(BJ) against ωB97M-V": {"on_each_member's_sign": {"agree": 3, "disagree": 0}, "on_each_pair's_order": {"agree": 2, "disagree": 0, "too_close_to_tell": 1}, "mean_difference": 0.14, "mean_absolute_difference_as_percent_of_the_mean_size": 20.9, "mean_absolute_difference_in_changes_between_members_as_percent_of_their_mean_size": 14.3}, "CCSD(T) against ωB97M-V": {"on_each_member's_sign": {"agree": 3, "disagree": 0}, "on_each_pair's_order": {"agree": 3, "disagree": 0}, "mean_difference": 0.0233, "mean_absolute_difference_as_percent_of_the_mean_size": 9.5, "mean_absolute_difference_in_changes_between_members_as_percent_of_their_mean_size": 24.3}}}, {"quantity": "the threshold at 0 K of dissociative ionisation, in eV", "methods_and_checks": ["A threshold is the least energy that an electron has to bring for the parts at rest, with no barrier or resonance calculated, and a negative one means that the step gives out energy. Single points in PySCF, in a triple-zeta basis with diffuse functions (quadruple zeta for CCSD(T)), on ωB97X-D3(BJ) structures, with a shared spin–orbit shift and, unless the value is vertical, zero-point energy. A member may never have been made. Each ion has the lowest form that any start reached. Other isomers weren't searched for, and may lie lower. The check that follows covers only the members that are marked as within it. On 16 measured thresholds of dissociative ionisation (of halomethanes, three hydrides and three carbonyls), ωB97M-V is off by a mean of 0.25 eV (2.1%), which passes the limit of 3% that was set beforehand, as do its trends."], "members": [{"member": "e⁻ + WH2Cl → WH2⁺ (rearranged) + Cl + 2 e⁻ (X = H)", "note": "WH2⁺ has 1 new H–H contact at a bonding distance (0.80 Å). So this value isn't comparable with an intact ion's.", "ωB97M-V": 12.82, "PBE0-D3(BJ)": 12.76, "r²SCAN-D4": 12.94, "B2GP-PLYP-D3(BJ)": 12.79, "CCSD(T)": 12.61}, {"member": "e⁻ + WF2Cl → WF2⁺ + Cl + 2 e⁻ (X = F)", "ωB97M-V": 12.57, "PBE0-D3(BJ)": 12.58, "r²SCAN-D4": 12.57, "B2GP-PLYP-D3(BJ)": 12.5, "CCSD(T)": 12.43}, {"member": "e⁻ + WClBr2 → WBr2⁺ + Cl + 2 e⁻ (X = Br)", "ωB97M-V": 12.37, "PBE0-D3(BJ)": 12.28, "r²SCAN-D4": 12.26, "B2GP-PLYP-D3(BJ)": 12.25, "CCSD(T)": 12.19}], "agreement": {"margin": 0.05, "all methods": {"on_each_member's_sign": {"agree": 3, "disagree": 0}, "on_each_pair's_order": {"agree": 3, "disagree": 0}}, "PBE0-D3(BJ) against ωB97M-V": {"on_each_member's_sign": {"agree": 3, "disagree": 0}, "on_each_pair's_order": {"agree": 3, "disagree": 0}, "mean_difference": -0.0467, "mean_absolute_difference_as_percent_of_the_mean_size": 0.4, "mean_absolute_difference_in_changes_between_members_as_percent_of_their_mean_size": 22.2}, "r²SCAN-D4 against ωB97M-V": {"on_each_member's_sign": {"agree": 3, "disagree": 0}, "on_each_pair's_order": {"agree": 3, "disagree": 0}, "mean_difference": 0.00333, "mean_absolute_difference_as_percent_of_the_mean_size": 0.6, "mean_absolute_difference_in_changes_between_members_as_percent_of_their_mean_size": 51.1}, "B2GP-PLYP-D3(BJ) against ωB97M-V": {"on_each_member's_sign": {"agree": 3, "disagree": 0}, "on_each_pair's_order": {"agree": 3, "disagree": 0}, "mean_difference": -0.0733, "mean_absolute_difference_as_percent_of_the_mean_size": 0.6, "mean_absolute_difference_in_changes_between_members_as_percent_of_their_mean_size": 20.0}, "CCSD(T) against ωB97M-V": {"on_each_member's_sign": {"agree": 3, "disagree": 0}, "on_each_pair's_order": {"agree": 3, "disagree": 0}, "mean_difference": -0.177, "mean_absolute_difference_as_percent_of_the_mean_size": 1.4, "mean_absolute_difference_in_changes_between_members_as_percent_of_their_mean_size": 15.6}}}, {"quantity": "the threshold at 0 K of dissociative attachment, with the electron on what remains, in eV", "methods_and_checks": ["A threshold is the least energy that an electron has to bring for the parts at rest, with no barrier or resonance calculated, and a negative one means that the step gives out energy. Single points in PySCF, in a triple-zeta basis with diffuse functions (quadruple zeta for CCSD(T)), on ωB97X-D3(BJ) structures, with a shared spin–orbit shift and, unless the value is vertical, zero-point energy. A member may never have been made. Each ion has the lowest form that any start reached. Other isomers weren't searched for, and may lie lower. Thresholds of attachment aren't checked against measurements."], "members": [{"member": "e⁻ + WH2Cl → WH2⁻ + Cl (X = H)", "ωB97M-V": 3.78, "PBE0-D3(BJ)": 3.67, "r²SCAN-D4": 3.79, "B2GP-PLYP-D3(BJ)": 3.89, "CCSD(T)": 3.61}, {"member": "e⁻ + WF2Cl → WF2⁻ + Cl (X = F)", "note": "The methods disagree on the spin of WF2⁻: the doublet is lower in r²SCAN-D4, by up to 0.04 eV. The relaxed WF2⁻ is taken as the quartet in every method.", "ωB97M-V": 2.87, "PBE0-D3(BJ)": 3.16, "r²SCAN-D4": 3.38, "B2GP-PLYP-D3(BJ)": 2.97, "CCSD(T)": 2.82}, {"member": "e⁻ + WClBr2 → WBr2⁻ + Cl (X = Br)", "note": "The quartet of WBr2⁻ lies too close to its sextet to be sure of its spin.", "ωB97M-V": 2.43, "PBE0-D3(BJ)": 2.37, "r²SCAN-D4": 2.5, "B2GP-PLYP-D3(BJ)": 2.54, "CCSD(T)": 2.27}], "agreement": {"margin": 0.05, "all methods": {"on_each_member's_sign": {"agree": 3, "disagree": 0}, "on_each_pair's_order": {"agree": 3, "disagree": 0}}, "PBE0-D3(BJ) against ωB97M-V": {"on_each_member's_sign": {"agree": 3, "disagree": 0}, "on_each_pair's_order": {"agree": 3, "disagree": 0}, "mean_difference": 0.04, "mean_absolute_difference_as_percent_of_the_mean_size": 5.1, "mean_absolute_difference_in_changes_between_members_as_percent_of_their_mean_size": 29.6}, "r²SCAN-D4 against ωB97M-V": {"on_each_member's_sign": {"agree": 3, "disagree": 0}, "on_each_pair's_order": {"agree": 3, "disagree": 0}, "mean_difference": 0.197, "mean_absolute_difference_as_percent_of_the_mean_size": 6.5, "mean_absolute_difference_in_changes_between_members_as_percent_of_their_mean_size": 37.0}, "B2GP-PLYP-D3(BJ) against ωB97M-V": {"on_each_member's_sign": {"agree": 3, "disagree": 0}, "on_each_pair's_order": {"agree": 3, "disagree": 0}, "mean_difference": 0.107, "mean_absolute_difference_as_percent_of_the_mean_size": 3.5, "mean_absolute_difference_in_changes_between_members_as_percent_of_their_mean_size": 0.7}, "CCSD(T) against ωB97M-V": {"on_each_member's_sign": {"agree": 3, "disagree": 0}, "on_each_pair's_order": {"agree": 3, "disagree": 0}, "mean_difference": -0.127, "mean_absolute_difference_as_percent_of_the_mean_size": 4.2, "mean_absolute_difference_in_changes_between_members_as_percent_of_their_mean_size": 8.9}}}]}